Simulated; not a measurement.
{"formula": "HoOs2Si2", "space_group": "I4/mmm", "property": "surface energy and work function", "of": {"face": "(1 0 1)", "termination": "half a plane of Ho, with Os at 0.95 Å beneath it as cut"}, "method": {"name": "r²SCAN on a slab", "program": "our DFT code", "known_error": "In our r²SCAN tests, work functions were 0.2 eV too low on average and up to 0.7 (37 faces of 16 crystals), and five elements' mean surface energies within 21% of measurement; compounds' are untested."}, "notes": ["The surface stress is rough: in our test on one face of a metal, it went from 0.8 to 1.9 N/m with the mesh and the thickness.", "The cut leaves half of one plane on each side, and a face that ends in a whole plane can have very different values.", "The cut breaks 18.5 Ho–Os (3.17 Å), 18.5 Ho–Si (3.18 Å), 9.2 Os–Os (2.94 Å) and 9.2 Os–Si (2.38 Å) bonds per nm², for the two new faces together.", "The slab is bare and stoichiometric. A learned potential (PET-OMat) chose its cut and starting positions, from which r²SCAN relaxed it. A reconstruction may have been missed, and no other thickness was tried.", "The values leave out spin–orbit coupling.", "The remaining notes are on the crystal's structure and ground state.", "Ho is calculated as trivalent, with its 4f electrons held in the core, so their moment and levels are left out. Its PAW file is pslibrary's, regenerated with an added f projector that was set by agreement with VASP.", "The ground state's values with spin–orbit coupling are our DFT code's without it, plus the changes that VASP finds in r²SCAN, since our DFT code can't add it with our PAW files that hold 4f electrons in the core."], "values": {"surface_energy_J_per_m2": 2.6, "work_function_eV": 3.91, "tensile_surface_stress_averaged_over_directions_N_per_m": 0.7, "outer_atoms_move_out_from_slab_middle_A": {"Ho": -0.36}}, "structure": {"cell": {"a": 4.154, "c": 9.572}, "sites": [["Ho", "2a", 0, 0, 0], ["Os", "4d", 0, 0.5, 0.25], ["Si", "4e", 0, 0, 0.3714]], "relaxed_in": "r²SCAN", "starting_structure": "a measured one from the Crystallography Open Database", "slab": {"atoms": 40, "thickness_A": 15.2, "surface_cell": {"a": 4.15, "b": 10.43, "gamma": 90.0}}}, "ground_state": {"method": "r²SCAN", "program": "our DFT code", "energy_above_hull_meV_per_atom": 0, "magnetic_order_without_4f_moments": "none"}, "notes_on_the_results": {"notes": ["Another cut of this face gives 2.63 J/m², as the mean of its two sides."]}, "run_times": {"this_property": ["The learned potential PET-OMat, first guess at the structure, which DFT may not use (5 atoms): 10 s on 4 vCPUs (Intel Xeon).", "The learned potential PET-OMat, screening and relaxations of candidate slabs, 3 runs (at most 112 atoms): from 25 s (1 face) to 2.6 min (12 faces) on 16 vCPUs, summing to 3.5 min.", "Our DFT code, r²SCAN relaxation in a fixed cell, 5 runs (cell with vacuum): from 15 s (15 atoms, 81 k-points, 4 steps) to 62 s (40 atoms, 36 k-points, 6 steps) on 16 vCPUs (AMD EPYC), summing to 3.3 min.", "Our DFT code, r²SCAN single point, 4 runs: from 33 s to 59 s (both of those: 5 atoms, 2,366 k-points) on 4 vCPUs (AMD EPYC), summing to 2.9 min.", "Our DFT code, r²SCAN single point, 6 runs: from 19 s (10 atoms, 1,404 k-points) to 73 s (40 atoms, 78 k-points, cell with vacuum) on 16 vCPUs (AMD EPYC), summing to 4.6 min.", "Together these used 3.3 vCPU-hours.", "These runs were for 5 cuts of its faces together."]}}